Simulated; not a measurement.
{"formula": "CaZn2Si2", "space_group": "I4/mmm", "property": "optical response and colour of a metal", "method": {"name": "r²SCAN", "program": "dft", "known_error": "In our tests on 21 metals, its reflectance near 633 nm missed the measured one by 4 percentage points in the median, but by 19 to 28 in copper, TiN and AuAl₂, and in an earlier test by 38 in VN."}, "notes": ["The spectrum is that of independent particles, without local fields or spin–orbit coupling. The free electrons' damping isn't calculated, but taken as 0.1 eV. The transitions between bands are smeared by 0.1 eV, and their lifetimes, which would smooth peaks and dips, are left out.", "A reflectance is a flat surface's at normal incidence, and the colour is that of its mirror reflection in daylight. They and ε are means over polarisations. The film is free-standing and has that mean ε, and the sunlight is AM1.5G. The sphere is far smaller than the wavelength, and a value for a range is a mean over photon energy.", "The lowest plasmon is taken as the first energy at which ε₁ rises through zero with an ε₂ under 2, or under 5 if that zero is sharp. The strongest peak of energy loss can lie far higher. Over 8 eV ε₁ often grazes zero, so the plasmon can be many eV wide, and another zero could have counted. Its energy hasn't been tested against measurement."], "structure": {"cell": {"a": 4.208, "c": 10.102}, "sites": [["Ca", "2a", 0, 0, 0], ["Zn", "4d", 0, 0.5, 0.25], ["Si", "4e", 0, 0, 0.3842]], "relaxed_in": "r²SCAN", "starting_structure": "a calculated one from the Materials Project"}, "values": {"unscreened_plasma_energy_of_free_electrons_eV": 4.17, "least_unscreened_plasma_energy_over_polarisations_eV": 3.5, "polarisation_of_plasmon_and_onset": "across c", "lowest_plasmon_eV": 14.45, "interband_onset_eV": null, "reflectance_percent": {"450 nm": 52, "550 nm": 51, "633 nm": 51, "650 nm": 50}, "permittivity_at_633_nm": {"ε1": 15, "ε2": 24}, "interband_ε2": {"0.5 eV": 8.8, "0.75 eV": 6.0, "1 eV": 6.9, "1.25 eV": 9.8, "1.5 eV": 13, "2 eV": 24, "3 eV": 25, "5 eV": 7.6}, "colour_CIELAB": {"L*": 77, "a*": 1, "b*": -1, "C*": 1}, "sunlight_absorbed_by_an_opaque_piece_percent": 50, "daylight_through_a_10_nm_film_percent": 18, "width_of_hyperbolic_range_eV": 0.01, "absorption_of_a_small_sphere_in_water_um2_per_um3": {"400 to 700 nm": 8.9, "700 to 1350 nm": 4.9}, "mean_interband_ε2_from_800_to_2500_nm": 8.5}, "ground_state": {"method": "r²SCAN", "program": "dft", "energy_above_hull_meV_per_atom": 10, "magnetic_order": "none"}, "notes_on_the_results": {"notes": ["The free electrons' plasma energy is 4.17 eV (4.5 across c and 3.5 along c). The plasmon is given for light polarised across c, where the crystal conducts best. That polarisation's ε₁ first rises through zero at 0.99 eV, but with an ε₂ of 9.0 that is too damped to count as a plasmon. The lowest zero that is sharp, or has little loss, is the plasmon at 14.45 eV.", "Up to 8 eV, the mean ε₂ of the transitions between bands has local peaks of 24 at 2.1 eV and 26 at 2.9 eV. For light polarised across c, the ε₂ of the transitions between bands is already over 1 at 0.3 eV, the lowest energy that is looked at, so no onset is given. A clear window, in which it stays under 1 just above the plasmon, is looked for only where the plasmon lies under 5 eV.", "At 633 nm, by axis, ε is 11 + 18i across c and 24 + 34i along c. Depending on the polarisation, it reflects 47% across c and 58% along c, a contrast of 11 points.", "Between 0.5 and 5 eV, a small sphere of it in water absorbs with its most prominent peak at 0.94 eV, where its cross-section for each volume is 8.3 μm² per μm³ and ε is −3.0 + 9.0i for the polarisation that absorbs most. By 5 eV that cross-section has risen further, to 61. The sphere's plasmon needs ε₁ near −3.5 and a small ε₂.", "From 0.73 eV to 0.99 eV, ε₁ is negative for one polarisation and positive for another, and that is the widest of several such stretches. But to count as hyperbolic it has to be larger in size than ε₂ in both, and no such range is 0.05 eV wide. Within that stretch it comes nearest at 0.84 eV, where ε is −10 + 9.7i across c and 7.3 + 6.6i along c."]}, "run_times": {"this_property": ["r²SCAN single point with independent-particle optics (5 atoms, 600 k-points, 32 empty bands): 73 s on 4 vCPUs (AMD EPYC)."]}}